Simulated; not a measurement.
{"property": "core-level binding energies and their shifts (XPS)", "surface": "bare Mo(110)", "species": "Mo(NtBu)2(NMe2)2 (bis(tert-butylimido)bis(dimethylamido)molybdenum), after a reaction on the surface. It is split into C10H24MoN3 (bonded to the surface's Mo) and C2H6N (bonded to the surface's Mo). Within the adsorbate 1 Mo–N bond opened.", "structure_from": "r²SCAN+rVV10 in our DFT code relaxed it, after a search with a learned potential. That search was for the whole adsorbate and met this product on the way, so other products may lie lower, and the barrier to it wasn't calculated. In that functional it lies at -5.98 eV from the clean slab and the free adsorbate.", "series": ["Core levels of the products of the adsorption of compounds of Mo on bare Mo(110), changing the ligands", "Core levels of the products of the adsorption of Mo(NtBu)2(NMe2)2 on the close-packed faces of bare metals, changing the metal", "Core levels of the products of the adsorption of Mo(NtBu)2(NMe2)2 on the metals, nitrides and oxides that meet in selective deposition, changing the surface"], "slab": "The slab was cut from the bulk crystal, with 4 atomic layers. The lowest 2 are held at the bulk's places. Its pattern was then repeated in a wider cell. Here its cell has 89 Mo, 12 C, 4 N and 30 H in all, on 1.54 nm², which makes 0.65 of the added species per nm².", "definition": "A binding energy is the energy that takes one electron out of that atom's core shell, with the other electrons relaxed and the nuclei held, as in the main line of an X-ray photoelectron spectrum (XPS). It counts from the Fermi level. For a shift from a gas, the clean face's work function is added. A shift is this line less the other, so that a positive one is a higher binding energy. Its initial-state part is the change in the depth of the shell's Kohn–Sham level without a hole, and its final-state part is the rest, which is negative where the hole is better screened. Satellites, multiplets and vibrations are left out.", "method": "Plane-wave PAW DFT in VASP 6.6.1, in r²SCAN, RPBE and PBEsol, all on that one structure, with a cutoff of 450 eV, real-space projectors, Gaussian smearing of 0.15 eV, a shifted 3×3 mesh, and the Coulomb kernel cut off across the vacuum. The PAW files are Mo_sv, C, N_GW and H. Each energy is the difference of two self-consistent total energies, with and without the hole (ΔSCF). The hole is spherical and has no spin, and the rest of the core is frozen. The runs have no spin. The electron goes to the Fermi level. Our own classical correction, for a charge and its mirror image with the calculated dipole, takes out the repulsion of the hole's periodic images. Charges are Bader's, from critic2, and count the hole's own. They're only a rough guide to a shift, since a hole makes its atom's basin swell, and the border between two atoms of one element moves easily. So a species' gain of Bader electrons overstates what the hole draws from the slab, most of all where its atom is bonded to the surface. A bond here is a distance within about 0.4 Å of the sum of two covalent radii.", "scale": "The calculation gives only differences, so each functional is made to match one measured line of each element, which no shift depends on: Mo 3d5/2 at 227.9 eV from the Fermi level in molybdenum (as given by the X-Ray Data Booklet); N 1s at 405.52 eV in NH3 gas (as given by Jana and Herbert, 2023); C 1s at 290.84 eV in CH4 gas (as given by Wang and Chong, 2025).", "known_errors": "Our lab check was on faces of metals, clean and with atoms or small molecules. r²SCAN missed 19 measured shifts of the substrate's own top atoms by 0.07 eV on average, or 20% of their mean size (RPBE by 0.06 eV and PBEsol by 0.06 eV), and by 0.1 at most, and had the right sign in 15 of the 15 of 0.2 eV or more. It missed 34 binding energies by 0.20 eV on average, or 0.05% (RPBE by 0.26 eV and PBEsol by 0.27 eV), and by 0.7 at most. In a change of those from one species or surface to another it missed by 0.29 eV, or 23% of the changes' mean size. That met our own marks. It had no case like this one, with such a species on this sort of substrate, so these values' errors may be larger. A transition metal's own line in a compound is less sure: r²SCAN missed 6 measured shifts of Ti, Cr, Fe and Co between gases by 0.45 eV on average, or 18% (HSE06 by 0.30 eV). On the molecules by which we chose the PAW files, r²SCAN's shifts differed on average from those of all-electron PySCF, whose whole core relaxes, by 0.17 eV for Mo (3%; 4 molecules; 0.04 eV in the final-state part alone), 0.04 eV for N (1%; 8 molecules; 0.02 eV in the final-state part alone) and 0.05 eV for C (1%; 10 molecules; 0.03 eV in the final-state part alone). In tests on Al, Cu or Ru, a line moved by 0.02 eV on average and 0.07 at most with the holes twice as far apart, at the same coverage (6 holes, in PBEsol); by 0.01 eV on average and 0.02 at most with a finer k-mesh (6 holes, in PBEsol); by 0.04 eV on average and 0.14 at most with a cutoff of 600 eV and exact projectors (6 holes, in r²SCAN). At the top of a tall species the holes' distance moved one by 0.11 eV. No thicker slab of a metal was tested. No shift of a surface species from a free molecule was checked against measurements, and such a one also has the error of the face's vacuum level. The lines are for this coverage, and include the field of the species in the other cells. In three PBEsol tests outside metals, a quarter of the coverage moved a line by 0.14 to 0.37 eV, or 14 to 27% of the species' change to the vacuum level. A line also depends on its structure: bonds 0.02 Å shorter moved one molecule's Hf 4f by 0.22 eV.", "substrate": {"about": "Its own lines are of a hole in a supercell of 64 atoms of the bulk crystal, at the slab's calculated lattice. The scales' crystals have lattices of their own, so even a pure metal's line can differ a little from the one that sets its scale.", "binding_energy_eV": {"Mo 3d5/2": {"r²SCAN": 227.9, "RPBE": 227.9, "PBEsol": 227.9}}, "clean_face's_work_function_eV": {"r²SCAN": 4.63, "RPBE": 4.45, "PBEsol": 4.74}, "work_function_with_the_species_in_r²SCAN_eV": 3.06}, "lines": [{"line": "Mo 3d5/2", "atom": "Mo1", "which_is": "Mo in C10H24MoN3, bonded to 3 N, and to 2 Mo of the surface", "atoms_like_it_with_itself": 1, "bond_lengths_ang": {"N": [1.97, 1.99, 1.99], "surface Mo": [2.51, 2.7]}, "height_over_the_clean_face's_outermost_heavy_atom_ang": 2.1, "binding_energy_eV": {"r²SCAN": 228.35, "RPBE": 228.27, "PBEsol": 228.24}, "shifts": [{"from": "the substrate's own line", "eV": {"r²SCAN": 0.46, "RPBE": 0.38, "PBEsol": 0.35}, "initial-state_part_in_r²SCAN_eV": 0.53, "final-state_part_in_r²SCAN_eV": -0.07}, {"from": "free Mo(NtBu)2(NMe2)2's Mo bonded to 4 N", "eV": {"r²SCAN": -2.19, "RPBE": -2.15, "PBEsol": -1.85}, "initial-state_part_in_r²SCAN_eV": 0.67, "final-state_part_in_r²SCAN_eV": -2.86}], "in_r²SCAN": {"bader_charge_without_and_with_the_hole_e": [1.2, 0.8], "species'_gain_of_bader_electrons_with_the_hole": 1.15, "correction_for_the_hole's_images_already_included_eV": 0.0}}, {"line": "N 1s", "atom": "N2", "which_is": "N in C2H6N, bonded to 2 C, and to 2 Mo of the surface", "atoms_like_it_with_itself": 1, "bond_lengths_ang": {"C": [1.47, 1.47], "surface Mo": [2.19, 2.24]}, "height_over_the_clean_face's_outermost_heavy_atom_ang": 1.9, "binding_energy_eV": {"r²SCAN": 398.46, "RPBE": 398.5, "PBEsol": 398.65}, "shifts": [{"from": "free Mo(NtBu)2(NMe2)2's N bonded to 2 C and Mo", "eV": {"r²SCAN": 0.03, "RPBE": -0.05, "PBEsol": 0.15}, "initial-state_part_in_r²SCAN_eV": 1.97, "final-state_part_in_r²SCAN_eV": -1.94}], "in_r²SCAN": {"bader_charge_without_and_with_the_hole_e": [-1.21, -1.2], "species'_gain_of_bader_electrons_with_the_hole": 0.59, "correction_for_the_hole's_images_already_included_eV": 0.0}}, {"line": "C 1s", "atom": "C3", "which_is": "C in C2H6N, bonded to 3 H and N", "atoms_like_it_with_itself": 2, "bond_lengths_ang": {"H": [1.1, 1.1, 1.1], "N": [1.47]}, "height_over_the_clean_face's_outermost_heavy_atom_ang": 2.8, "binding_energy_eV": {"r²SCAN": 285.5, "RPBE": 285.45, "PBEsol": 285.4}, "shifts": [{"from": "free Mo(NtBu)2(NMe2)2's C bonded to 3 H and N", "eV": {"r²SCAN": -0.63, "RPBE": -0.77, "PBEsol": -0.59}, "initial-state_part_in_r²SCAN_eV": 1.7, "final-state_part_in_r²SCAN_eV": -2.33}], "in_r²SCAN": {"bader_charge_without_and_with_the_hole_e": [0.36, -0.78], "species'_gain_of_bader_electrons_with_the_hole": 0.57, "correction_for_the_hole's_images_already_included_eV": -0.01}}, {"line": "N 1s", "atom": "N4", "which_is": "N in C10H24MoN3, bonded to C and Mo, and to 2 Mo of the surface", "atoms_like_it_with_itself": 2, "bond_lengths_ang": {"C": [1.5], "Mo": [1.99], "surface Mo": [2.08, 2.4]}, "height_over_the_clean_face's_outermost_heavy_atom_ang": 1.9, "binding_energy_eV": {"r²SCAN": 397.58, "RPBE": 397.65, "PBEsol": 397.84}, "shifts": [{"from": "free Mo(NtBu)2(NMe2)2's N bonded to C and Mo", "eV": {"r²SCAN": 0.15, "RPBE": 0.11, "PBEsol": 0.3}, "initial-state_part_in_r²SCAN_eV": 2.26, "final-state_part_in_r²SCAN_eV": -2.11}], "in_r²SCAN": {"bader_charge_without_and_with_the_hole_e": [-1.28, -1.21], "species'_gain_of_bader_electrons_with_the_hole": 0.81, "range_of_the_like_atoms'_initial-state_shifts_from_this_one_eV": [0.0, 0.12], "correction_for_the_hole's_images_already_included_eV": 0.0}}, {"line": "N 1s", "atom": "N5", "which_is": "N in C10H24MoN3, bonded to 2 C and Mo", "atoms_like_it_with_itself": 1, "bond_lengths_ang": {"C": [1.44, 1.45], "Mo": [1.99]}, "height_over_the_clean_face's_outermost_heavy_atom_ang": 3.3, "binding_energy_eV": {"r²SCAN": 398.0, "RPBE": 398.01, "PBEsol": 398.16}, "shifts": [{"from": "free Mo(NtBu)2(NMe2)2's N bonded to 2 C and Mo", "eV": {"r²SCAN": -0.43, "RPBE": -0.54, "PBEsol": -0.34}, "initial-state_part_in_r²SCAN_eV": 1.57, "final-state_part_in_r²SCAN_eV": -2.0}], "in_r²SCAN": {"bader_charge_without_and_with_the_hole_e": [-1.23, -1.19], "species'_gain_of_bader_electrons_with_the_hole": 0.76, "correction_for_the_hole's_images_already_included_eV": -0.01}}, {"line": "C 1s", "atom": "C6", "which_is": "C in C10H24MoN3, bonded to N and 3 C", "atoms_like_it_with_itself": 2, "bond_lengths_ang": {"N": [1.5], "C": [1.52, 1.53, 1.53]}, "height_over_the_clean_face's_outermost_heavy_atom_ang": 3.1, "binding_energy_eV": {"r²SCAN": 286.2, "RPBE": 286.16, "PBEsol": 286.22}, "shifts": [{"from": "free Mo(NtBu)2(NMe2)2's C bonded to N and 3 C", "eV": {"r²SCAN": -0.16, "RPBE": -0.31, "PBEsol": -0.15}, "initial-state_part_in_r²SCAN_eV": 1.77, "final-state_part_in_r²SCAN_eV": -1.93}], "in_r²SCAN": {"bader_charge_without_and_with_the_hole_e": [0.37, -0.7], "species'_gain_of_bader_electrons_with_the_hole": 0.67, "correction_for_the_hole's_images_already_included_eV": -0.02}}, {"line": "C 1s", "atom": "C7", "which_is": "C in C10H24MoN3, bonded to 3 H and C", "atoms_like_it_with_itself": 6, "bond_lengths_ang": {"H": [1.09, 1.09, 1.11], "C": [1.53]}, "height_over_the_clean_face's_outermost_heavy_atom_ang": 3.0, "binding_energy_eV": {"r²SCAN": 284.83, "RPBE": 284.81, "PBEsol": 284.75}, "shifts": [{"from": "free Mo(NtBu)2(NMe2)2's C bonded to 3 H and C", "eV": {"r²SCAN": -0.42, "RPBE": -0.59, "PBEsol": -0.43}, "initial-state_part_in_r²SCAN_eV": 1.81, "final-state_part_in_r²SCAN_eV": -2.23}], "in_r²SCAN": {"bader_charge_without_and_with_the_hole_e": [0.01, -1.11], "species'_gain_of_bader_electrons_with_the_hole": 0.57, "range_of_the_like_atoms'_initial-state_shifts_from_this_one_eV": [-0.2, 0.1], "correction_for_the_hole's_images_already_included_eV": -0.01}}, {"line": "C 1s", "atom": "C8", "which_is": "C in C10H24MoN3, bonded to 3 H and N", "atoms_like_it_with_itself": 2, "bond_lengths_ang": {"H": [1.09, 1.1, 1.11], "N": [1.44]}, "height_over_the_clean_face's_outermost_heavy_atom_ang": 3.4, "binding_energy_eV": {"r²SCAN": 285.49, "RPBE": 285.44, "PBEsol": 285.39}, "shifts": [{"from": "free Mo(NtBu)2(NMe2)2's C bonded to 3 H and N", "eV": {"r²SCAN": -0.64, "RPBE": -0.78, "PBEsol": -0.61}, "initial-state_part_in_r²SCAN_eV": 1.44, "final-state_part_in_r²SCAN_eV": -2.08}], "in_r²SCAN": {"bader_charge_without_and_with_the_hole_e": [0.34, -0.76], "species'_gain_of_bader_electrons_with_the_hole": 0.62, "range_of_the_like_atoms'_initial-state_shifts_from_this_one_eV": [0.0, 0.21], "correction_for_the_hole's_images_already_included_eV": -0.02}}, {"line": "Mo 3d5/2", "atom": "Mo9", "which_is": "surface Mo bonded to 10 Mo, and to 2 N and Mo of the species", "atoms_like_it_with_itself": 1, "bond_lengths_ang": {"Mo": "2.72 to 3.26", "species N": [2.4, 2.45], "species Mo": [2.7]}, "height_over_the_clean_face's_outermost_heavy_atom_ang": 0.2, "binding_energy_eV": {"r²SCAN": 227.92, "RPBE": 227.9, "PBEsol": 227.91}, "shifts": [{"from": "the substrate's own line", "eV": {"r²SCAN": 0.02, "RPBE": 0.01, "PBEsol": 0.01}, "initial-state_part_in_r²SCAN_eV": 0.13, "final-state_part_in_r²SCAN_eV": -0.11}], "in_r²SCAN": {"bader_charge_without_and_with_the_hole_e": [0.32, -0.12], "correction_for_the_hole's_images_already_included_eV": 0.0}}, {"line": "Mo 3d5/2", "atom": "Mo10", "which_is": "surface Mo bonded to 10 Mo, and to N of the species", "atoms_like_it_with_itself": 4, "bond_lengths_ang": {"Mo": "2.68 to 3.21", "species N": [2.24]}, "height_over_the_clean_face's_outermost_heavy_atom_ang": 0.1, "binding_energy_eV": {"r²SCAN": 227.81, "RPBE": 227.79, "PBEsol": 227.79}, "shifts": [{"from": "the substrate's own line", "eV": {"r²SCAN": -0.08, "RPBE": -0.11, "PBEsol": -0.1}, "initial-state_part_in_r²SCAN_eV": 0.03, "final-state_part_in_r²SCAN_eV": -0.11}], "in_r²SCAN": {"bader_charge_without_and_with_the_hole_e": [0.24, -0.2], "range_of_the_like_atoms'_initial-state_shifts_from_this_one_eV": [-0.07, 0.15], "correction_for_the_hole's_images_already_included_eV": 0.0}}, {"line": "Mo 3d5/2", "atom": "Mo11", "which_is": "surface Mo bonded to 10 Mo, and to Mo of the species", "atoms_like_it_with_itself": 1, "bond_lengths_ang": {"Mo": "2.66 to 3.26", "species Mo": [2.51]}, "height_over_the_clean_face's_outermost_heavy_atom_ang": 0.0, "binding_energy_eV": {"r²SCAN": 227.73, "RPBE": 227.71, "PBEsol": 227.7}, "shifts": [{"from": "the substrate's own line", "eV": {"r²SCAN": -0.17, "RPBE": -0.19, "PBEsol": -0.2}, "initial-state_part_in_r²SCAN_eV": -0.17, "final-state_part_in_r²SCAN_eV": 0.0}], "in_r²SCAN": {"bader_charge_without_and_with_the_hole_e": [0.01, -0.49], "correction_for_the_hole's_images_already_included_eV": 0.0}}], "agreement_of_the_functionals": {"shifts_whose_sign_they_agree_on": 9, "shifts_whose_sign_they_disagree_on": 0, "other_shifts_within_0.1_eV_of_zero_in_one_or_more": 3, "their_mean_span": "0.15 eV, or 34% of the shifts' mean size"}, "clean_face's_top_atoms'_binding_energies_in_r²SCAN_eV": ["Mo bonded to 10 Mo, 0.0 Å deep: 227.71", "Mo bonded to 14 Mo, 2.1 Å deep: 228.03"], "structure": {"about": "In Å, with z along the outward normal. The atoms with lines are numbered, and the rest of the species and the slab's nearest atoms follow.", "cell_ang": [[12.963, 0.0, 0.0], [-6.1, 11.862, 0.0], [0.0, 0.0, 22.0]], "atoms": ["Mo1 0.00 0.00 0.00", "N2 -0.36 5.03 -0.26", "C3 0.79 4.96 0.65", "N4 1.94 0.37 -0.24", "N5 -1.48 0.57 1.19", "C6 -0.16 -2.93 0.93", "C7 -1.41 -3.83 0.90", "C8 -2.83 0.07 1.27", "Mo9 1.42 -1.27 -1.91", "Mo10 -0.57 3.65 -2.01", "Mo11 -0.95 0.96 -2.12", "C 1.07 -3.82 0.83", "C -0.15 -2.22 2.29", "N -0.20 -1.95 -0.20", "H -1.34 -4.59 0.10", "H -2.32 -3.25 0.78", "H -1.47 -4.42 1.82", "H 1.99 -3.24 0.72", "H 1.16 -4.47 1.71", "H 0.99 -4.55 -0.01", "H -1.05 -1.63 2.44", "H 0.71 -1.55 2.38", "H -0.08 -2.96 3.09", "C 3.43 -0.80 1.38", "C 2.85 0.54 0.93", "C 2.06 1.19 2.08", "C 4.01 1.49 0.61", "H 2.64 -1.48 1.69", "H 3.98 -1.28 0.56", "H 4.11 -0.66 2.21", "H 1.18 0.59 2.36", "H 2.69 1.28 2.97", "H 1.72 2.18 1.78", "H 4.71 1.00 -0.11", "H 4.62 1.69 1.49", "H 3.63 2.46 0.24", "C -1.51 5.39 0.58", "H 1.05 5.94 1.06", "H 0.58 4.28 1.50", "H 1.69 4.58 0.15", "H -1.39 6.39 1.01", "H -1.64 4.67 1.40", "H -2.47 5.35 0.03", "C -1.42 1.95 1.64", "H -2.88 -0.97 0.95", "H -3.51 0.65 0.62", "H -3.22 0.15 2.29", "H -0.44 2.39 1.41", "H -1.59 2.03 2.72", "H -2.17 2.55 1.11", "Mo 1.78 1.46 -2.02", "Mo -1.28 -1.81 -1.99", "Mo 4.49 2.00 -2.06", "Mo -0.07 6.28 -2.03", "Mo 1.04 -3.96 -2.12", "Mo -1.69 -4.53 -2.10", "Mo -2.84 5.75 -2.15", "Mo 2.17 4.11 -2.14", "Mo -2.05 2.02 -4.30", "Mo 0.26 -0.18 -4.21", "Mo -1.66 4.71 -4.23", "Mo -3.20 3.05 -2.15", "Mo -3.58 0.36 -2.12", "Mo 4.10 -0.74 -2.15", "Mo 0.60 2.53 -4.27", "Mo 2.54 -2.33 -4.25", "Mo -5.49 5.17 -2.13", "Mo -2.43 -0.69 -4.27", "Mo -6.22 -0.19 -2.12", "Mo 1.00 5.21 -4.24", "Mo 3.72 -3.41 -2.14", "Mo -0.12 -2.85 -4.21", "Mo 2.89 0.35 -4.22", "Mo 2.53 6.84 -2.14"]}, "run_times": ["the ground state of a slab in VASP, in PBEsol and then RPBE and then r²SCAN (135 atoms): 6,959 s on 16 vCPUs (AMD EPYC).", "a core hole of a slab in VASP, in PBEsol and then RPBE and then r²SCAN, 11 runs (135 atoms): 5,297 to 9,321 s each on 16 vCPUs (AMD EPYC, Intel Xeon)."]}